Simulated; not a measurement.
{"formula": "YPtGa4", "space_group": "P-1", "property": "electric field gradients and quadrupole couplings", "method": {"name": "r²SCAN", "program": "dft", "known_error": "These runs use's own PAW data, which differ from the ground state's."}, "notes": ["The gradients are for atoms at rest. Vzz is the tensor's principal value of largest size. A coupling is the size of eQVzz/h, for the isotope's tabulated quadrupole moment Q (Stone, IAEA, INDC(NDS)-0833, 2021). A site's number counts its element's sites in the structure's order.", "Spin–orbit coupling is left out, which can move the gradients at and beside Pt. In our tests it moved some heavy elements' by next to nothing, and Bi's in Bi₂Se₃ by over half."], "caution": "Some of these results are doubtful; see the notes after them.", "structure": {"cell": {"a": 4.278, "b": 6.732, "c": 7.668, "alpha": 93.65, "beta": 94.57, "gamma": 93.48}, "sites": [["Y", "2i", 0.0169, 0.3299, 0.6827], ["Pt", "1a", 0, 0, 0], ["Pt", "1f", 0.5, 0, 0.5], ["Ga", "2i", 0.0334, 0.8596, 0.6824], ["Ga", "2i", 0.2555, 0.3829, 0.0584], ["Ga", "2i", 0.4793, 0.3566, 0.3852], ["Ga", "2i", 0.4936, 0.8965, 0.1496]], "relaxed_in": "r²SCAN", "starting_structure": "a calculated one from the Alexandria database"}, "values": {"sites": {"Y": {"Vzz_1e21_V_per_m2": 1.87, "asymmetry": 0.96}, "Pt1": {"Vzz_1e21_V_per_m2": 17.2, "asymmetry": 0.66, "Vzz_axis": "towards a neighbouring Ga"}, "Pt2": {"Vzz_1e21_V_per_m2": -7.91, "asymmetry": 0.95, "Vzz_axis": "at 39° to its shortest bond (to Ga)"}, "Ga1": {"Vzz_1e21_V_per_m2": 6.73, "asymmetry": 0.93, "isotope": "69Ga", "quadrupole_coupling_size_MHz": 27.8, "highest_NQR_line_MHz": 15.8}, "Ga2": {"Vzz_1e21_V_per_m2": -5.71, "asymmetry": 0.87, "isotope": "69Ga", "quadrupole_coupling_size_MHz": 23.6, "highest_NQR_line_MHz": 13.2}, "Ga3": {"Vzz_1e21_V_per_m2": -2.45, "asymmetry": 0.54, "isotope": "69Ga", "quadrupole_coupling_size_MHz": 10.1, "highest_NQR_line_MHz": 5.3}, "Ga4": {"Vzz_1e21_V_per_m2": 9.81, "asymmetry": 0.51, "isotope": "69Ga", "quadrupole_coupling_size_MHz": 40.5, "highest_NQR_line_MHz": 21.1}}}, "ground_state": {"method": "r²SCAN", "program": "dft", "energy_above_hull_meV_per_atom": 95, "magnetic_order": "none"}, "notes_on_the_results": {"notes": ["By Löwdin's projections in the DFT code, Pt1's d orbitals hold 8.95 electrons, and dxy + dx²−y² − (dxz + dyz)/2 − dz² is −0.05, with z along the axis of Vzz; Pt2's d orbitals hold 8.97 electrons, and dxy + dx²−y² − (dxz + dyz)/2 − dz² is −0.01, with z along the axis of Vzz. These counts move charge from anions to cations, so they compare only between sites with like neighbours, and to about 0.03 electron. A positive imbalance makes Vzz more positive, but uneven p orbitals, which aren't counted, often outweigh it.", "The gradient at Pt1 and Pt2 is what is left of large parts that cancel.", "At Y, Ga1, Ga2, Ga3 and Ga4, a coarser mesh of k-points may change the gradient by up to a quarter, or by 0.04 × 10²¹ V/m² where it is small.", "We haven't compared a gradient at Pt1 and Pt2 with measurement, so the known error doesn't cover it.", "Where the asymmetry is near 1, Vzz's sign and axis say little.", "The remaining notes are on the crystal's structure and ground state.", "Another structure of this formula, one built by analogy with a form of YNiGa₄, in space group Cmcm, lies 79 meV per atom below the crystal."]}, "run_times": {"this_property": ["r²SCAN single point with electric field gradients (12 atoms, 840 k-points): 30 s on 16 vCPUs (Intel Xeon).", "r²SCAN single point with electric field gradients on a coarser k-mesh as a check (12 atoms, 432 k-points): 82 s on 4 vCPUs (Intel Xeon).", "r²SCAN single point (12 atoms, 432 k-points): 42 s on 16 vCPUs (Intel Xeon).", "Together these used 25 vCPU-minutes."]}}